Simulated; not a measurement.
{"formula": "PbGe(PO4)2", "space_group": "C2/m", "property": "effective masses", "method": {"name": "r²SCAN without spin–orbit coupling or phonons, as the bare bands' conductivity masses, averaged over each edge's carriers at 300 K", "program": "The DFT code and BoltzTraP2 26.3.1", "known_error": "Without spin–orbit coupling, masses in compounds of Tl, Pb, Bi, Po or At can be far off, and in our tests on two lead chalcogenides were about four times the measured ones or more."}, "notes": ["A carrier's mass is the harmonic mean over directions.", "The distance to the next band is the least at one k-point, among the states within 0.1 eV of the edge.", "Spin–orbit coupling on its heavy atoms can change the masses markedly.", "Coordinates of k are in the reciprocal axes of the conventional cell.", "The remaining notes are on the crystal's structure and ground state.", "The gap in r²SCAN is typically 20 to 30% too narrow, by our tests.", "With spin–orbit coupling a gap in r²SCAN is usually too narrow, so it needn't be nearer the real one than the gap without."], "caution": "The crystal's structure or ground state is in some doubt; see the notes after the results.", "values": {"electron_mass_mₑ": 0.61, "electron_masses_by_direction_mₑ": {"along b": 0.49, "at 17° from the normal to the ab plane": 0.54, "at 17° from a": 0.97}, "electron_density_of_states_mass_mₑ": 0.64, "effective_density_of_conduction_states_at_300_K_per_cm3": 1.3e+19, "conduction_bottom_at": "zone-boundary point k = (0, 0, 0.5)", "distance_to_the_next_conduction_band_eV": 0.51, "hole_mass_mₑ": 1.9, "hole_masses_by_direction_mₑ": {"along b": 1.2, "at 15° from [10−1]": 1.4, "at 12° from [101]": 15}, "hole_density_of_states_mass_mₑ": 2.6, "effective_density_of_valence_states_at_300_K_per_cm3": 1.1e+20, "valence_top_at": "zone-boundary point k = (1, 0, 0)", "distance_to_the_next_valence_band_eV": 0.17}, "structure": {"cell": {"a": 7.89, "b": 5.099, "c": 7.424, "beta": 94.01}, "sites": [["Pb", "2a", 0, 0, 0], ["Ge", "2c", 0, 0, 0.5], ["P", "4i", 0.3666, 0, 0.7049], ["O", "4i", 0.2303, 0, 0.5491], ["O", "4i", 0.3092, 0, 0.8946], ["O", "8j", 0.0198, 0.2529, 0.3163]], "relaxed_in": "r²SCAN", "starting_structure": "a calculated one, made by putting other elements into a structure from the Materials Project or the Crystallography Open Database and relaxing it with the learned potential PET-OMat"}, "ground_state": {"method": "r²SCAN", "program": "dft", "energy_above_hull_meV_per_atom": 5, "magnetic_order": "none"}, "notes_on_the_results": {"notes": ["The remaining notes are on the crystal's structure and ground state.", "The crystal lies 5 meV per atom above another structure of this formula, one built by analogy with a form of CaGeP₂O₈, in space group C2/c."]}, "run_times": {"this_property": ["r²SCAN single point with band energies (12 atoms, 64 k-points, bands at 105 k-points): 25 s on 4 vCPUs (Intel Xeon).", "r²SCAN single point with band energies, 4 runs (12 atoms, 64 k-points): from 8 s (bands at 268 k-points) to 13 s (bands at 320 k-points) on 16 vCPUs (Intel Xeon), summing to 41 s.", "BoltzTraP2, band interpolation and Boltzmann transport (12 atoms, 4 bands, 604 irreducible k-points): 10 s on 4 vCPUs (AMD EPYC).", "Together these used 13 vCPU-minutes."]}}